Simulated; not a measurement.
{"formula": "ScTiTaO6", "space_group": "P4_2nm", "property": "Seebeck coefficient against doping and temperature", "of": {"carriers": "holes"}, "method": {"name": "Boltzmann equation at a constant relaxation time, on r²SCAN's bands with spin–orbit coupling", "program": "The DFT code and BoltzTraP2 26.3.1", "known_error": "In our only tests with gaps over 1 eV in r²SCAN, on three oxides and TiCoSb, whose gaps reach 2.2 eV, it fell short of all 14 measured coefficients, typically by a third. Our checks add no k-points between the lines that a note describes, so a value can occasionally be off by several times what they show, above all where many bands cross near an edge, as in a supercell."}, "notes": ["Each mass is that of one parabolic band with as many holes and the same conductivity or Seebeck coefficient.", "The values without an axis are for grains of all orientations side by side.", "While one sign of carrier conducts, the coefficient depends on how the relaxation time changes with energy, and not on its length. The second set of values has scattering in proportion to the density of states, which in doped crystals missed measurements by more, nearly always falling short, and sometimes had the wrong sign.", "Doping only moves the Fermi level in the static crystal's bands, which is crude at 10²¹ per cm³. Phonon drag and polarons are left out, and whether the crystal can be so doped or so heated isn't calculated.", "The remaining notes are on the crystal's structure and ground state.", "The gap in r²SCAN is typically 20 to 30% too narrow, by our tests."], "caution": "Some of these results are doubtful; see the notes after them.", "structure": {"cell": {"a": 4.706, "c": 9.213}, "sites": [["Sc", "2a", 0, 0, 0], ["Ti", "2a", 0, 0, 0.3316], ["Ta", "2a", 0, 0, 0.666], ["O", "4c", 0.1869, 0.1869, 0.4964], ["O", "4c", 0.1999, 0.1999, 0.175], ["O", "4c", 0.2024, 0.2024, 0.8216]], "relaxed_in": "r²SCAN", "starting_structure": "a calculated one from the Alexandria database"}, "values": {"net_doping_per_cm3": [1e+18, 1e+19, 1e+20, 1e+21], "seebeck_coefficient_microvolt_per_K": {"300 K": [588, 391, 200, 58], "600 K": [675, 477, 281, 108], "900 K": [726, 528, 331, 148]}, "seebeck_coefficient_with_scattering_by_density_of_states_microvolt_per_K": {"300 K": [548, 350, 164, 35], "600 K": [631, 433, 238, 70], "900 K": [676, 478, 282, 100]}, "seebeck_coefficient_by_axis_microvolt_per_K": {"a": {"300 K": [587, 390, 199, 58], "600 K": [674, 476, 280, 108], "900 K": [726, 528, 331, 150]}, "c": {"300 K": [null, null, 203, null], "600 K": [678, 479, 284, 108], "900 K": [725, 527, 330, 144]}}, "conductivity_over_relaxation_time_1e18_per_ohm_m_s": {"300 K": [0.014, 0.14, 1.4, 13], "600 K": [0.014, 0.14, 1.4, 13], "900 K": [0.013, 0.13, 1.3, 12]}, "conductivity_over_relaxation_time_by_axis_1e18_per_ohm_m_s": {"a": {"300 K": [0.015, 0.15, 1.5, 14], "600 K": [0.015, 0.15, 1.4, 14], "900 K": [0.014, 0.14, 1.4, 13]}, "c": {"300 K": [null, null, 1.2, 12], "600 K": [0.012, 0.12, 1.2, 11], "900 K": [0.011, 0.11, 1.1, 11]}}, "fermi_level_below_the_valence_band_top_eV": {"300 K": [-0.11, -0.05, 0.02, 0.17], "600 K": [-0.28, -0.16, -0.03, 0.16], "900 K": [-0.47, -0.29, -0.1, 0.13]}, "conductivity_mass_in_electron_masses": {"300 K": [2.1, 2.1, 2.1, 2.1], "600 K": [2.1, 2.1, 2.1, 2.2], "900 K": [2.2, 2.2, 2.2, 2.3]}, "seebeck_mass_in_electron_masses": {"300 K": [2.1, 2.1, 2.1, 2.0], "600 K": [2.0, 2.0, 2.0, 2.0], "900 K": [2.0, 2.0, 2.0, 2.0]}, "highest_power_factor_over_relaxation_time_1e10_W_per_m_K2_s": {"300 K": 6.1, "600 K": 16, "900 K": 27}, "doping_at_that_power_factor_per_cm3": {"300 K": 2e+20, "600 K": 6e+20, "900 K": 1e+21}, "seebeck_coefficient_at_that_power_factor_microvolt_per_K": {"300 K": 136, "600 K": 144, "900 K": 148}, "gap_of_these_bands_eV": 2.74}, "ground_state": {"method": "r²SCAN", "program": "dft", "energy_above_hull_meV_per_atom": 28, "magnetic_order": "none"}, "notes_on_the_results": {"notes": ["The bands have a gap of 2.74 eV, against a gap of 2.76 eV without spin–orbit coupling.", "Within 0.3 eV of their top, the valence bands have maxima at Γ (one valley).", "The sums count the calculated bands' states within 1.2 eV of the band edges, with BoltzTraP2's limit on the Fermi function's argument (fd._FD_XMAX) set to 60. For the second set, our script finds the mean squared velocity at each energy in bins of 0.005 meV, on up to eight randomly shifted k-meshes.", "BoltzTraP2 interpolated the bands from 305 k-points that symmetry leaves distinct, and misses further points near the edges by about 1 meV. The crystal's lattice planes lie up to 9.2 Å apart, so each k-point near a band edge was put on a line of 12 across the zone, at right angles to those planes. As a check, the sums were repeated with lines of half as many, and with a Fourier series that is smoother from one line to the next, each time with other random shifts. That changes the given tables of Seebeck coefficients and conductivities by 5% or less, with a coefficient's size taken as at least 86 μV/K and at most 500. Any that it changes by over 5%, or doesn't give, is null, as is an axis's coefficient wherever its conductivity is. So is any mass or power factor that rests on one, or itself changes by over 10%, or whose best doping isn't settled.", "The highest power factor is sought among the dopings of 10¹⁷ to 10²¹ per cm³ that give the coefficient the carriers' own sign, and leave the Fermi level within 0.5 eV of the gap. At 900 K it is still rising at one of those limits."]}, "run_times": {"this_property": ["r²SCAN+SOC single point with band energies, 3 runs (18 atoms, 75 k-points): from 7 s (bands at 8 k-points) to 30 s (bands at 111 k-points) on 16 vCPUs (AMD EPYC), summing to 52 s.", "r²SCAN+SOC single point with band energies (18 atoms, 75 k-points, bands at 194 k-points): 3.9 min on 16 vCPUs (Intel Xeon).", "BoltzTraP2, band interpolation and Boltzmann transport, 3 runs (18 atoms, 30 bands): from 37 s (305 irreducible k-points) to 39 s (173 irreducible k-points) on 4 vCPUs (AMD EPYC), summing to 1.9 min.", "BoltzTraP2, band interpolation and search for valleys (18 atoms, 30 bands, 117 irreducible k-points): 3 s on 4 vCPUs (AMD EPYC).", "Together these used 85 vCPU-minutes."]}}